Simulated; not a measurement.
{"formula": "C7H4Cl2N4", "space_group": "P2_1/c", "property": "electric field gradients and quadrupole couplings", "method": {"name": "r²SCAN+rVV10", "program": "dft", "known_error": "In our tests on 74 crystals, 83 quadrupole couplings of various elements lay typically 10% from the measured ones, and within 25% four times in five, though small ones can be far off."}, "notes": ["The gradients are for atoms at rest. Vzz is the tensor's principal value of largest size. A coupling is the size of eQVzz/h, for the isotope's tabulated quadrupole moment Q (Stone, IAEA, INDC(NDS)-0833, 2021). A site's number counts its element's sites in the structure's order.", "Our tests had no ²H, and no ¹⁴N in a molecule. Where water or a CH₃, NH₃ or NH₄ group turns, a measured coupling is an average, and can be far smaller.", "The remaining notes are on the crystal's structure and ground state.", "In a crystal of molecules, the gap in r²SCAN+rVV10 was typically 35 to 45% narrower than by G₀W₀ in our tests."], "values": {"sites": {"C1": {"Vzz_1e21_V_per_m2": 2.0, "asymmetry": 0.41}, "C2": {"Vzz_1e21_V_per_m2": -3.3, "asymmetry": 0.33}, "C3": {"Vzz_1e21_V_per_m2": 2.18, "asymmetry": 0.45}, "C4": {"Vzz_1e21_V_per_m2": -3.11, "asymmetry": 0.52}, "C5": {"Vzz_1e21_V_per_m2": -3.37, "asymmetry": 0.51}, "C6": {"Vzz_1e21_V_per_m2": 1.98, "asymmetry": 0.21}, "C7": {"Vzz_1e21_V_per_m2": -2.78, "asymmetry": 0.22}, "H1": {"Vzz_1e21_V_per_m2": 2.85, "asymmetry": 0.08, "isotope": "2H", "quadrupole_coupling_size_MHz": 0.197, "highest_NQR_line_MHz": 0.152}, "H2": {"Vzz_1e21_V_per_m2": 2.7, "asymmetry": 0.11, "isotope": "2H", "quadrupole_coupling_size_MHz": 0.187, "highest_NQR_line_MHz": 0.145}, "H3": {"Vzz_1e21_V_per_m2": 2.8, "asymmetry": 0.08, "isotope": "2H", "quadrupole_coupling_size_MHz": 0.194, "highest_NQR_line_MHz": 0.149}, "H4": {"Vzz_1e21_V_per_m2": 2.89, "asymmetry": 0.08, "isotope": "2H", "quadrupole_coupling_size_MHz": 0.2, "highest_NQR_line_MHz": 0.154}, "N1": {"Vzz_1e21_V_per_m2": -5.09, "asymmetry": 0.57, "isotope": "14N", "quadrupole_coupling_size_MHz": 2.51, "highest_NQR_line_MHz": 2.25}, "N2": {"Vzz_1e21_V_per_m2": -9.15, "asymmetry": 0.72, "isotope": "14N", "quadrupole_coupling_size_MHz": 4.52, "highest_NQR_line_MHz": 4.2}, "N3": {"Vzz_1e21_V_per_m2": -9.24, "asymmetry": 0.32, "isotope": "14N", "quadrupole_coupling_size_MHz": 4.57, "highest_NQR_line_MHz": 3.79}, "N4": {"Vzz_1e21_V_per_m2": -9.71, "asymmetry": 0.34, "isotope": "14N", "quadrupole_coupling_size_MHz": 4.8, "highest_NQR_line_MHz": 4.01}, "Cl1": {"Vzz_1e21_V_per_m2": 36.6, "asymmetry": 0.12, "Vzz_axis": "towards a neighbouring C", "isotope": "35Cl", "quadrupole_coupling_size_MHz": 72.2, "highest_NQR_line_MHz": 36.2}, "Cl2": {"Vzz_1e21_V_per_m2": 35.9, "asymmetry": 0.09, "Vzz_axis": "towards a neighbouring C", "isotope": "35Cl", "quadrupole_coupling_size_MHz": 71.0, "highest_NQR_line_MHz": 35.6}}}, "structure": {"cell": {"a": 3.661, "b": 8.917, "c": 24.761, "beta": 91.26}, "sites": [["C", "4e", 0.0073, 0.1618, 0.4177], ["C", "4e", 0.0796, 0.0405, 0.8856], ["C", "4e", 0.0735, 0.643, 0.6505], ["C", "4e", 0.1058, 0.7093, 0.1335], ["C", "4e", 0.1515, 0.2307, 0.9527], ["C", "4e", 0.1885, 0.0814, 0.9376], ["C", "4e", 0.2947, 0.609, 0.2245], ["H", "4e", -0.0147, 0.0457, 0.4297], ["H", "4e", 0.1739, 0.6059, 0.6897], ["H", "4e", 0.2048, 0.6995, 0.2498], ["H", "4e", 0.3041, -0.0014, 0.9649], ["N", "4e", 0.2582, 0.6032, 0.1702], ["N", "4e", 0.4043, 0.0274, 0.6532], ["N", "4e", 0.4583, 0.0144, 0.7411], ["N", "4e", 0.5226, 0.0955, 0.696], ["Cl", "4e", 0.1442, 0.641, 0.3644], ["Cl", "4e", 0.2994, 0.2163, 0.5167]], "relaxed_in": "r²SCAN+rVV10", "starting_structure": "a measured one from the Crystallography Open Database"}, "ground_state": {"method": "r²SCAN+rVV10", "program": "dft", "energy_above_hull_meV_per_atom": 359, "magnetic_order": "none"}, "notes_on_the_results": {"notes": ["By Löwdin's projections, Cl1's p orbital along the axis of Vzz holds 1.24 electrons, and the two across it 1.93 each on average; Cl2's p orbital along the axis of Vzz holds 1.26 electrons, and the two across it 1.93 each on average. These counts move charge from anions to cations, so they compare only between sites with like neighbours, and to about 0.03 electron. In our tests such counts followed large changes of a gradient, but not always those of about 10%.", "The remaining notes are on the crystal's structure and ground state.", "Its volume ends 6% smaller than in the measured structure from which it began. The calculation leaves out thermal and zero-point expansion."]}, "run_times": {"this_property": ["r²SCAN+rVV10 single point with electric field gradients (68 atoms, 48 k-points): 22 s on 16 vCPUs (Intel Xeon).", "r²SCAN+rVV10 single point (68 atoms, 48 k-points): 56 s on 16 vCPUs (Intel Xeon).", "Together these used 21 vCPU-minutes."]}}